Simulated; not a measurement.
{"film": "amorphous WO₃", "guest": "Re", "method": "Plane-wave PAW DFT in our DFT code, at Γ, in fixed periodic cells with one added atom of the guest. Many starts were proposed by a learned potential, and r²SCAN found every structure here, with a cutoff of 330 eV, coarse grids and a held total spin. Energies are single points at those structures, with a free spin and the program's search for lower electronic states, in r²SCAN, r²SCAN+rVV10 and PBEsol at 570 eV, and in HSE06 and DD-PBE0 at 510 eV. (The cutoffs are smooth, and the program's warnings quote their upper ends, 10% higher.) Another method may prefer another site, spin or path than r²SCAN's. DD-PBE0 is PBE0 with 1/ε∞ of exact exchange, here 0.29. A full shell with a wide gap was tested for a magnetic state only in r²SCAN. There is no spin–orbit coupling, and no thermal or zero-point term. A cell's highest filled and lowest empty Kohn–Sham levels are given where they lie at the guest, shifted for its images, which can put them outside the gap.", "cells": "The film is modelled by 6 periodic cells, with no surface, which were chosen from 7 for a low energy and a wide gap. First the learned potential PET-MAD-S 1.6 quenched them from the melt at a median rate of about 70 K/ps, with springs to keep hot anions from pairing. r²SCAN, in an earlier build of our DFT code, then aged each by keeping whichever of over 100 local disturbances lowered it, and r²SCAN+rVV10 relaxed it to zero stress. The cells that are wide enough to use are open ones, with large voids and many terminal O. This record uses 2 of them.", "check_against_measurements": "We found no measured energy of solution or charge level to check these against. Ten ions' bonds in silica, two silicate glasses and As₂Se₃ were a mean of 3.7% from those in X-ray absorption, and mostly too long, which missed our mark of 3%. The measured ions have compensating charges nearby, which these lack, and six are in a glass of another composition.", "known_errors": "Cells scatter by a median 0.14 eV, and in 10 trials another seed's first search moved the stablest energy by a mean of 0.15 eV (each about 6% of a typical one), and at worst by 0.65 eV. In cells four times as large, 9 energies at charge +1 moved by a mean of 0.02 eV (about 1%), 16 at +2 by 0.10 eV (2%), and 10 at higher charges by 0.25 eV (5%), and at worst by 0.53 eV. About a tenth of charged sites have a potential that is centred away from the guest, and can be further off. VASP's r²SCAN, at the same structures, differed from 21 energies of solution by a mean of 0.04 eV (1.5%). A search twice as hard found a site over 0.1 eV lower for 16 of 81 charges, and ended that much higher for 3. Real films have rarer and deeper sites, and other defects, than a few small cells do, and their density may differ.", "film_alone": {"atoms_in_a_cell": {"O": 81, "W": 27}, "density_g_per_cm3": 5.0, "gap_at_Γ_eV": {"r²SCAN": 2.71, "r²SCAN+rVV10": 2.71, "PBEsol": 2.35, "HSE06": 3.7, "DD-PBE0": 4.81}}, "definitions": "An energy of solution is that of moving one atom from its own crystal (hcp Re, relaxed in each semilocal method on a dense mesh), or from the vacuum, to the lowest site found in a cell. Any electrons go to or from the middle of that method's gap. A real contact sets another Fermi level, and each eV higher adds the charge × 1 eV, so a negative energy needn't mean that the metal dissolves. A charge is the whole cell's, and needn't be the guest's oxidation state. Its images are corrected by Kumagai and Oba's scheme. Charges from 0 to +6 were tried. A learned potential relaxed over 100 starts in a cell, in its voids and its bonds, and at each charge r²SCAN relaxed the lowest few and some others. The guest replaces no atom, so a slow reaction with the film could end lower. A charge has values only if r²SCAN leaves no loose electron, hole or spin in the film in at least half of the cells, though the film's own bonds may take up or give a pair of electrons. A level under 0 or over the gap lies in a band. Two of the film's atoms count as bonded up to 0.33 Å over their covalent radii's sum, unless both are Si, Ge, B or P and they share two or more N, O or C neighbours. A bond is listed as broken or made only if their distance also changes by over 0.5 Å, and a metal's contacts with metals, Si or Ge aren't listed.", "references'_moments_μB": {"the_free_atom": 5.0}, "methods_agree_on": {"the_stablest_charge": true, "the_sign_from_its_crystal": true, "the_sign_from_the_free_atom": true}, "charges_with_no_value": {"+1": "In r²SCAN an electron lies in the film, away from the guest, in most or all of the cells.", "+2": "In r²SCAN an electron lies in the film, away from the guest, in most or all of the cells.", "+3": "In r²SCAN an electron lies in the film, away from the guest, in most or all of the cells.", "+4": "In r²SCAN an electron lies in the film, away from the guest, in most or all of the cells.", "+5": "In r²SCAN an electron lies in the film, away from the guest, in most or all of the cells."}, "doubts": ["Some of these results are doubtful; see the notes after them."], "notes_on_the_results": {"doubts": ["At charge 0 in cell 1, in r²SCAN, r²SCAN+rVV10, PBEsol, HSE06 and DD-PBE0, an electron lies in the film, away from the guest.", "At charge 0 in cell 1, the program questions the state or energy in HSE06 and DD-PBE0 (gap_may_close).", "At charge 0, the cells' sites rank quite differently in DD-PBE0 than in r²SCAN, so the mean there is probably too high, and its levels unsure.", "At charge +6 in cell 1, in r²SCAN, r²SCAN+rVV10, PBEsol, HSE06 and DD-PBE0, an electron lies in the film, away from the guest.", "At charge +6, the cells' sites rank quite differently in DD-PBE0 than in r²SCAN, so the mean there is probably too high, and its levels unsure."]}, "run_times": ["the guest's starting places, by geometry alone, 2 runs: 5 s each on 4 vCPUs (AMD EPYC 9755).", "relaxations with a learned potential, and not DFT, 28 runs (109 atoms): 3 to 27 s each on one shared H100.", "relaxations at each charge, in r²SCAN at the searches' cutoff, in our DFT code, 2 runs (109 atoms): 443 to 453 s each on one H100.", "single points in r²SCAN, then r²SCAN+rVV10, then PBEsol, with the search for lower states, in our DFT code, 12 runs (108 to 109 atoms): 149 to 2,089 s each on 8 vCPUs (AMD EPYC, AMD EPYC 9755).", "single points in HSE06, then DD-PBE0, with the search for lower states, in our DFT code, 2 runs (108 atoms): 16 to 29 s each on one H200.", "relaxations at each charge, in r²SCAN at the searches' cutoff, in our DFT code, 2 runs (109 atoms): 3,155 to 3,550 s each on 4 vCPUs (AMD EPYC).", "single points in HSE06, then DD-PBE0, with the search for lower states, in our DFT code, 10 runs (109 atoms): 48 to 136 s each on one H100.", "relaxations of the film with the guest taken out, in r²SCAN at the searches' cutoff, in our DFT code, 2 runs (108 atoms): 3,400 to 3,721 s each on 4 vCPUs (AMD EPYC 9755).", "single points in r²SCAN, with the search for lower states, in our DFT code, 2 runs (108 atoms): 1,558 to 2,063 s each on 8 vCPUs (AMD EPYC 9755).", "the free atom in r²SCAN, in our DFT code (1 atoms): 25 s on 8 vCPUs (AMD EPYC).", "the free atom in r²SCAN+rVV10, in our DFT code (1 atoms): 38 s on 8 vCPUs (AMD EPYC).", "the free atom in PBEsol, in our DFT code (1 atoms): 18 s on 8 vCPUs (AMD EPYC).", "the free atom in HSE06, in our DFT code (1 atoms): 29 s on 8 vCPUs (AMD EPYC).", "the free atom in DD-PBE0, in our DFT code (1 atoms): 65 s on 8 vCPUs (AMD EPYC 9755).", "the guest's own crystal, relaxed in r²SCAN, in our DFT code (2 atoms): 18 s on 8 vCPUs (AMD EPYC).", "the guest's own crystal, relaxed in r²SCAN+rVV10, in our DFT code (2 atoms): 19 s on 8 vCPUs (AMD EPYC).", "the guest's own crystal, relaxed in PBEsol, in our DFT code (2 atoms): 13 s on 8 vCPUs (AMD EPYC)."]}